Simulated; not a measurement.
{"series": "Exchange of Cp in MCp(NMe2)3 with NH3, in the gas", "what_changes": "the central atom, M", "about": "These values are gathered from the members' own records, and the series may have further members that aren't given here. A pair of members is compared in the methods that have both. The methods disagree on it if two put it in opposite orders, each by more than any stated margin, and it's otherwise too close to tell if one is within that margin. Signs are counted likewise. A percentage is null where the mean size is within the margin. Agreement between methods doesn't show that they're right.", "quantities": [{"quantity": "the reaction's enthalpy at 298 K, in kJ/mol", "methods_and_checks": ["Single points, in Gaussian bases, on PBE0-D3(BJ) structures, with shared vibrational and spin–orbit terms. CCSD(T) is in a triple-zeta basis, with MP2's correction to quadruple zeta. A member may never have been made. The check that follows covers only the members that are marked as within it. On 30 measured exchange enthalpies (nearly all the mean, per ligand, of replacing all of a centre's halides, methyls or hydrides with HF or water), ωB97M-V is off by a mean of 5 kJ/mol (11%), and passes the marks that were set beforehand."], "members": [{"member": "TiCp(NMe2)3", "ωB97M-V": 64.1, "PBE0-D3(BJ)": 64.3, "r²SCAN-D4": 63.2, "ωB97M(2)": 83.0, "CCSD(T)": 75.4}, {"member": "ZrCp(NMe2)3", "ωB97M-V": 96.3, "PBE0-D3(BJ)": 93.4, "r²SCAN-D4": 89.7, "ωB97M(2)": 103.0, "CCSD(T)": 98.1}, {"member": "HfCp(NMe2)3", "ωB97M-V": 86.8, "PBE0-D3(BJ)": 82.6, "r²SCAN-D4": 79.3, "ωB97M(2)": 96.4, "CCSD(T)": 84.3}], "agreement": {"margin": 4.0, "all methods": {"on_each_member's_sign": {"agree": 3, "disagree": 0}, "on_each_pair's_order": {"agree": 3, "disagree": 0}}, "PBE0-D3(BJ) against ωB97M-V": {"on_each_member's_sign": {"agree": 3, "disagree": 0}, "on_each_pair's_order": {"agree": 3, "disagree": 0}, "mean_difference": -2.3, "mean_absolute_difference_as_percent_of_the_mean_size": 3.0, "mean_absolute_difference_in_changes_between_members_as_percent_of_their_mean_size": 13.7}, "r²SCAN-D4 against ωB97M-V": {"on_each_member's_sign": {"agree": 3, "disagree": 0}, "on_each_pair's_order": {"agree": 3, "disagree": 0}, "mean_difference": -5.0, "mean_absolute_difference_as_percent_of_the_mean_size": 6.1, "mean_absolute_difference_in_changes_between_members_as_percent_of_their_mean_size": 20.5}, "ωB97M(2) against ωB97M-V": {"on_each_member's_sign": {"agree": 3, "disagree": 0}, "on_each_pair's_order": {"agree": 3, "disagree": 0}, "mean_difference": 11.7, "mean_absolute_difference_as_percent_of_the_mean_size": 14.2, "mean_absolute_difference_in_changes_between_members_as_percent_of_their_mean_size": 37.9}, "CCSD(T) against ωB97M-V": {"on_each_member's_sign": {"agree": 3, "disagree": 0}, "on_each_pair's_order": {"agree": 3, "disagree": 0}, "mean_difference": 3.53, "mean_absolute_difference_as_percent_of_the_mean_size": 6.3, "mean_absolute_difference_in_changes_between_members_as_percent_of_their_mean_size": 42.9}}}, {"quantity": "the saddle point's enthalpy over the separate reactants at 298 K, in kJ/mol", "methods_and_checks": ["Single points, in Gaussian bases, on PBE0-D3(BJ) structures, with shared vibrational and spin–orbit terms. CCSD(T) is in a triple-zeta basis, with MP2's correction to quadruple zeta. A member may never have been made. The check that follows covers only the members that are marked as within it. A check on 9 measured activation energies (of β-hydride elimination from alkyls of B, Al and Ga, and of the decay of SiH4, Si2H6 and GeH4) missed its marks, as only 5 gave a saddle in PBE0. With ωB97M-V added for such saddles, 9 of the same cases give one, and ωB97M-V is off by a mean of 10 kJ/mol (6.3%), and most on Si2H6, whose saddle lies under its products. Its changes between like molecules are 83% off, and too few are clear for a verdict. Any complex of the two reactants isn't calculated here. Where a Lewis acid meets a base such as NH3 or H2O, the barrier from their complex can be higher by 100 kJ/mol or more."], "members": [{"member": "TiCp(NMe2)3", "ωB97M-V": 125.4, "PBE0-D3(BJ)": 100.0, "r²SCAN-D4": 92.3, "ωB97M(2)": 139.0}, {"member": "ZrCp(NMe2)3", "ωB97M-V": 131.6, "PBE0-D3(BJ)": 111.2, "r²SCAN-D4": 102.0, "ωB97M(2)": 137.7, "CCSD(T)": 134.3}, {"member": "HfCp(NMe2)3", "ωB97M-V": 128.9, "PBE0-D3(BJ)": 108.4, "r²SCAN-D4": 102.1, "ωB97M(2)": 136.1, "CCSD(T)": 129.2}], "agreement": {"margin": 4.0, "all methods": {"on_each_member's_sign": {"agree": 3, "disagree": 0}, "on_each_pair's_order": {"agree": 0, "disagree": 0, "too_close_to_tell": 3}}, "PBE0-D3(BJ) against ωB97M-V": {"on_each_member's_sign": {"agree": 3, "disagree": 0}, "on_each_pair's_order": {"agree": 1, "disagree": 0, "too_close_to_tell": 2}, "mean_difference": -22.1, "mean_absolute_difference_as_percent_of_the_mean_size": 17.2, "mean_absolute_difference_in_changes_between_members_as_percent_of_their_mean_size": 80.6}, "r²SCAN-D4 against ωB97M-V": {"on_each_member's_sign": {"agree": 3, "disagree": 0}, "on_each_pair's_order": {"agree": 1, "disagree": 0, "too_close_to_tell": 2}, "mean_difference": -29.8, "mean_absolute_difference_as_percent_of_the_mean_size": 23.2, "mean_absolute_difference_in_changes_between_members_as_percent_of_their_mean_size": 101.6}, "ωB97M(2) against ωB97M-V": {"on_each_member's_sign": {"agree": 3, "disagree": 0}, "on_each_pair's_order": {"agree": 0, "disagree": 0, "too_close_to_tell": 3}, "mean_difference": 8.97, "mean_absolute_difference_as_percent_of_the_mean_size": 7.0, "mean_absolute_difference_in_changes_between_members_as_percent_of_their_mean_size": 121.0}, "CCSD(T) against ωB97M-V": {"on_each_member's_sign": {"agree": 2, "disagree": 0}, "on_each_pair's_order": {"agree": 0, "disagree": 0, "too_close_to_tell": 1}, "mean_difference": 1.5, "mean_absolute_difference_as_percent_of_the_mean_size": 1.2, "mean_absolute_difference_in_changes_between_members_as_percent_of_their_mean_size": null}}}]}